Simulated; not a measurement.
{"formula": "TlAgZrTeSeS", "space_group": "P2_1/m", "property": "plasma frequency and Fermi velocity", "method": {"name": "r²SCAN+rVV10", "program": "The DFT code and BoltzTraP2 26.3.1", "known_error": "In our tests on 28 metals, its plasma frequencies missed the measured ones by 13% in the median and were mostly too high, most of all in the magnets Fe and FeSn, at 1.7 and 2.6 times the measured."}, "notes": ["BoltzTraP2 interpolated the bands from 504 irreducible k-points. The sums over the Fermi surface are at 300 K, without spin–orbit coupling. The plasma frequency is Drude's, unscreened. All electrons are taken to have one mean free path λ, which isn't calculated. Correlations that make electrons heavier are left out.", "The remaining notes are on the crystal's structure and ground state.", "r²SCAN+rVV10 puts Cu's and Ag's filled d levels too high, so such a compound's gap is typically 0.6 to 1.1 eV too narrow, and can close."], "caution": "Some of these results are doubtful; see the notes after them.", "structure": {"cell": {"a": 8.329, "b": 3.939, "c": 9.866, "beta": 108.87}, "sites": [["Tl", "2e", 0.2322, 0.25, 0.2516], ["Ag", "2e", 0.0723, 0.25, 0.6058], ["Zr", "2e", 0.6755, 0.25, 0.1471], ["Te", "2e", 0.7115, 0.25, 0.4483], ["Se", "2e", 0.1097, 0.25, 0.8792], ["S", "2e", 0.5384, 0.25, 0.8716]], "relaxed_in": "r²SCAN+rVV10", "starting_structure": "a calculated one from the Open Quantum Materials Database"}, "values": {"plasma_frequency_eV": 0.25, "rms_fermi_velocity_1e5_m_per_s": 1.56, "resistivity_times_mean_free_path_1e-16_ohm_m2": null, "lowest_plasma_frequency_eV": 0.1, "highest_plasma_frequency_eV": 0.37, "resistivity_times_mean_free_path_along_best_axis_1e-16_ohm_m2": 682, "resistivity_times_mean_free_path_along_worst_axis_1e-16_ohm_m2": null}, "ground_state": {"method": "r²SCAN+rVV10", "program": "dft", "energy_above_hull_meV_per_atom": 12, "magnetic_order": "none"}, "notes_on_the_results": {"notes": ["The plasma frequency is 0.37 eV along b, 0.19 at 6° from [101] and 0.10 at 4° from [10−1], with a root mean square of 0.25. On their own k-mesh, these sums have 0.025 states per eV and atom at the Fermi level.", "The resistivity times λ is 682 × 10⁻¹⁶ Ω m² along b, 2000 at 7° from [101] and 5900 at 3° from [10−1], with a harmonic mean of 1400. A product of over 999 isn't given as a value, since it is only rough, and the k-mesh's noise can make it far too low.", "A plasma frequency under 0.2 eV may be mostly the k-mesh's noise.", "In this method it has few carriers, whose number rests on a slight overlap of the bands, so these figures are only rough."]}, "run_times": {"this_property": ["r²SCAN+rVV10 single point with band energies, 5 runs (12 atoms, 160 k-points): from 19 s (bands at 74 k-points) to 36 s (bands at 504 k-points) on 16 vCPUs, summing to 2.1 min.", "BoltzTraP2, band interpolation and Boltzmann transport, 3 runs (12 atoms, 3 bands): from 2 s (74 irreducible k-points) to 4 s (504 irreducible k-points) on 4 vCPUs (AMD EPYC), summing to 8 s.", "Together these used 34 vCPU-minutes."]}}